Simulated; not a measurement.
{"formula": "MoS2", "space_group": "R3m", "property": "point defect", "of": {"defect": "interstitial S"}, "method": {"name": "HSE06 supercell at one k-point, with the atoms relaxed from where r²SCAN+rVV10 left them after a search in PBEsol, and corrected for its size, with r²SCAN+rVV10's changes of energy in a larger supercell of 96 atoms", "program": "VASP 6.6.1, with our DFT code for the band gap and the permittivities, and pydefect 0.10.1 for the correction", "known_error": "This sort of defect wasn't checked systematically, but donors' levels deeper than 0.1 eV were 0.3 eV from measured ones on average, and anion vacancies' 0.5 eV; those tests had no larger supercell and no relaxation in the hybrid."}, "notes": ["Charges from +2 to −2 were calculated, in a supercell of 48 atoms whose images lie 9.6 Å apart. There, at one mean-value k-point, away from Γ, VASP relaxed 31 defect structures with PBEsol, and then, with r²SCAN+rVV10, the best at each charge that the defect held. A relaxation stops, often at its first step in the second functional, once it is predicted to gain under 4 meV more in the first or 8 meV in the second, and that gain is counted. One that runs out of steps may have up to 50 meV left. The size correction (after Kumagai and Oba) uses a static permittivity of 5.9 to 15.0 by axis.", "Only its likeliest places were calculated, so a lower one may have been missed. Only the nearest neighbours are listed, so longer bonds may be left out."], "caution": "The crystal's structure or ground state is in some doubt; see the notes after the results.", "structure": {"cell": {"a": 3.175, "c": 18.582}, "sites": [["Mo", "3a", 0, 0, 0], ["S", "3a", 0, 0, 0.2497], ["S", "3a", 0, 0, 0.417]], "relaxed_in": "r²SCAN+rVV10", "starting_structure": "a measured one from the Crystallography Open Database"}, "values": {"host_band_gap_eV": 1.31, "stable_charges": [0], "transition_levels": []}, "ground_state": {"method": "r²SCAN+rVV10", "program": "our DFT code", "energy_above_hull_meV_per_atom": 0, "magnetic_order": "none"}, "notes_on_the_results": {"notes": ["VASP then relaxed the perfect cell and four of the defect's structures in HSE06, on the same lattice but without dispersion forces. The perfect cell's atoms moved by up to 0.02 Å, which gained 0.16 eV, and the defect's structures were given the same moves beforehand. The valence-band top is the perfect cell's highest level, moved by r²SCAN's step from its k-point to the true top. The gap of 1.31 eV is HSE06's by our DFT code on r²SCAN's structure, less the 0.11 eV by which relaxing narrowed it at the cell's k-point.", "With r²SCAN+rVV10, VASP also relaxed the states that are stable or nearly so in a larger supercell, of 96 atoms whose images lie 12.7 Å apart, and corrected them likewise. That changed their energies by −0.17 eV at +1 and −0.17 eV at 0. HSE06 wasn't run in that cell, and its energies at those charges are given the same changes.", "The defect is neutral at every Fermi level, with no level found in the gap. No positive state was found to be stable in the gap (though the crossing (+1/0) lies only 0.12 eV inside the valence band). No negative state was found to be stable in the gap.", "Counting from the valence-band top, the study from r²SCAN+rVV10's energies, in HSE06's gap of 1.42 eV on r²SCAN's structure, has no level in the gap.", "At a charge of 0, it has 2 S at 2.01 to 2.17 Å.", "The defect's own relaxation in HSE06 gained 0.02 eV at +2, 0.01 eV at +1, 0.01 eV at 0 and 0.02 eV at −2.", "The remaining notes are on the crystal's structure and ground state.", "At its size, the gap in r²SCAN+rVV10 is typically 20 to 40% too narrow, by our tests, and can be under half the real one."]}, "run_times": {"this_property": ["Our DFT code, r²SCAN single point, 2 runs (3 atoms): 2 s (196 k-points) and 3 s (722 k-points) on 4 vCPUs (AMD EPYC).", "Our DFT code, r²SCAN single point with band energies, 3 runs (3 atoms): from 6 s (196 k-points, bands at 38 k-points) to 9 s (196 k-points, bands at 151 k-points) on 4 vCPUs (AMD EPYC), summing to 23 s.", "Our DFT code, HSE06 single point with band energies (3 atoms, 432 k-points, bands at 2 k-points): 18 s on 16 vCPUs (AMD EPYC).", "Our DFT code, r²SCAN DFPT Γ-point phonons, permittivity and Born charges with their ground state (3 atoms, 338 k-points, further k-points of its own for the field's response): 28 s on 4 vCPUs (AMD EPYC).", "pydefect, finite-size charge corrections, 28 runs: 2 to 3 s each on 4 vCPUs, summing to 64 s.", "Its runs, timed or not, include those on the perfect crystal, and the semilocal search for the defect's structures."]}}